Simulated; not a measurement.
{"formula": "Y2MgMnC", "space_group": "P4/mmm", "property": "optical response and colour of a metal", "method": {"name": "r²SCAN", "program": "dft", "known_error": "In our tests on 21 metals, its reflectance near 633 nm missed the measured one by 4 percentage points in the median, but by 19 to 28 in copper, TiN and AuAl₂, and in an earlier test by 38 in VN."}, "notes": ["The spectrum is that of independent particles, without local fields or spin–orbit coupling. The free electrons' damping isn't calculated, but taken as 0.1 eV. The transitions between bands are smeared by 0.1 eV, and their lifetimes, which would smooth peaks and dips, are left out.", "A reflectance is a flat surface's at normal incidence, and the colour is that of its mirror reflection in daylight. They and ε are means over polarisations. The film is free-standing and has that mean ε, and the sunlight is AM1.5G. The sphere is far smaller than the wavelength, and a value for a range is a mean over photon energy. The dip is the lowest clear local minimum from 390 to 750 nm, and its place is only rough.", "These are the figures of the magnetic order that is given, and can change much with that order. The plasma energy and colour can be far off if the moments are false.", "The lowest plasmon is taken as the first energy at which ε₁ rises through zero with an ε₂ under 2, or under 5 if that zero is sharp. The strongest peak of energy loss can lie far higher. Over 8 eV ε₁ often grazes zero, so the plasmon can be many eV wide, and another zero could have counted. Its energy hasn't been tested against measurement.", "The remaining notes are on the crystal's structure and ground state.", "r²SCAN can give a metal moments that are too large, or that the real one lacks, and can choose the wrong order."], "structure": {"cell": {"a": 5.06, "c": 3.968}, "sites": [["Y", "2e", 0, 0.5, 0.5], ["Mg", "1a", 0, 0, 0], ["Mn", "1c", 0.5, 0.5, 0], ["C", "1d", 0.5, 0.5, 0.5]], "relaxed_in": "r²SCAN", "starting_structure": "a calculated one from the Alexandria database"}, "values": {"unscreened_plasma_energy_of_free_electrons_eV": 2.15, "least_unscreened_plasma_energy_over_polarisations_eV": 1.95, "polarisation_of_plasmon_and_onset": "across c", "lowest_plasmon_eV": 13.64, "interband_onset_eV": null, "reflectance_percent": {"450 nm": 43, "550 nm": 41, "633 nm": 41, "650 nm": 41}, "permittivity_at_633_nm": {"ε1": 2.6, "ε2": 11}, "dip_in_reflectance": {"wavelength_nm": 630, "reflectance_percent": 41}, "interband_ε2": {"0.5 eV": 62, "0.75 eV": 45, "1 eV": 27, "1.25 eV": 15, "1.5 eV": 14, "2 eV": 12, "3 eV": 10, "5 eV": 4.8}, "colour_CIELAB": {"L*": 71, "a*": -2, "b*": -1, "C*": 2}, "sunlight_absorbed_by_an_opaque_piece_percent": 50, "daylight_through_a_10_nm_film_percent": 35, "width_of_hyperbolic_range_eV": 0.0, "absorption_of_a_small_sphere_in_water_um2_per_um3": {"400 to 700 nm": 19, "700 to 1350 nm": 8.9}, "mean_interband_ε2_from_800_to_2500_nm": 30}, "ground_state": {"method": "r²SCAN", "program": "dft", "energy_above_hull_meV_per_atom": 5, "magnetic_order": "antiferromagnetic"}, "notes_on_the_results": {"notes": ["The free electrons' plasma energy is 2.15 eV (2.2 across c and 2.0 along c). The plasmon is given for light polarised across c, where the crystal conducts best. That polarisation's ε₁ first rises through zero at 0.34 eV, but with an ε₂ of 72 that is too damped to count as a plasmon. The lowest zero that is sharp, or has little loss, is the plasmon at 13.64 eV.", "Up to 8 eV, the mean ε₂ of the transitions between bands has a local peak of 6.2 at 6.0 eV. For light polarised across c, the ε₂ of the transitions between bands is already over 1 at 0.3 eV, the lowest energy that is looked at, so no onset is given. A clear window, in which it stays under 1 just above the plasmon, is looked for only where the plasmon lies under 5 eV.", "At 633 nm, depending on the polarisation, it reflects 39% across c and 44% along c, a contrast of 5 points.", "The absorption of a small sphere of it in water has no strong, clear peak between 0.5 and 5 eV, but rises to 78 μm² per μm³ by 5 eV. The sphere's plasmon needs ε₁ near −3.5 and a small ε₂.", "From 4.62 eV to 5.39 eV, ε₁ is negative for one polarisation and positive for another, and that is the widest of several such stretches. But to count as hyperbolic it has to be larger in size than ε₂ in both, and no such range is 0.05 eV wide. Within that stretch it comes nearest at 5.06 eV, where ε is −0.81 + 4.8i across c and 0.79 + 4.6i along c."]}, "run_times": {"this_property": ["r²SCAN single point with independent-particle optics (10 atoms, 8×8×8 k-mesh, 141 bands, k·p interpolation between the k-points, spin-polarised): 58 s on 16 vCPUs (AMD EPYC)."]}}